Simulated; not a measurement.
{"formula": "CaCrAmO4", "space_group": "P-1", "property": "magnetic ground state among collinear orders", "method": {"name": "r²SCAN+U (U = 1 eV on Cr)", "program": "dft", "known_error": "On oxides and halides with a U in our tests, it told rightly whether a magnet has a net moment or is an antiferromagnet in 158 of 184, missed measured ordered moments by 0.3 μB on average, and gave an order to 10 of 11 that really have none."}, "notes": ["The moments are spins alone, and a site's is that within a sphere whose radius is about 0.4 of its atom's shortest bond.", "A label such as Cr1 counts that element's sites, in the structure's order.", "The values with spin–orbit coupling rest on a further run, with no atom moved and the spins started along c. All the others leave it out.", "Nearly all the compounds of Am from which the hull is built are copies of like elements' compounds, so a missing competing phase is likelier than usual.", "A partly filled 5f shell has several states in r²SCAN, and a calculation can end in one that is up to 0.1 eV per atom above the lowest, with another gap and another ranking of the magnetic orders. An order of the 5f electrons can distort a crystal far more here than it really does: in our tests it strained a cubic one by 3.5%. In our tests against measurement, r²SCAN bound trivalent americium too weakly, by about 0.8 eV for each Am atom, and tetravalent by 0.4. So it can make americium divalent where it really isn't.", "The moments on americium are the spins alone, without the orbital moment. In trivalent americium, the usual kind, the orbital moment cancels the spin, so americium may really have no moment.", "The fillings of the 5f orbitals in these states weren't compared, so some of the difference between them may not be a coupling of the spins.", "r²SCAN puts the filled 5f levels of americium too high and the empty ones too low, so the real gap may be much wider than r²SCAN's, as it was by 1.5 to 2 eV in our tests of three dioxides.", "The ground state's two gaps alone don't show whether spin–orbit coupling has inverted the bands.", "With spin–orbit coupling a gap in r²SCAN+U is usually too narrow, unless the bands are inverted, so it needn't be nearer the real one than the gap without."], "caution": "Some of these results are doubtful; see the notes after them.", "values": {"magnetic_order": "ferrimagnetic", "kind_of_order_is_decided_in_this_method": true, "net_moment_μB_per_formula_unit": 0.0, "site_moments_μB": {"Cr1": 2.3, "Cr2": -2.32, "Am": [5.34, -5.34]}, "with_spin_orbit": {"sizes_of_spin_moments_μB": {"Cr": 2.31, "Am": 5.14}}, "without_it_on_the_same_k_points": {"sizes_of_spin_moments_μB": {"Cr": 2.31, "Am": 5.33}}, "list_of_orders_from_another_structure_or_filling": [{"order": "the ground state's order (spins opposed in half of the Am–Cr pairs at 3.14 Å, half at 3.17 Å, all of the Cr–Cr pairs at 3.86 Å, half of the Am–Cr pairs at 4.22 Å and none of the Am–Am pairs at 5.37 Å)", "energy_meV_per_magnetic_atom": -55}, {"order": "spins opposed in all of the Am–Cr pairs at 3.14 Å, half at 3.17 Å, half of the Cr–Cr pairs at 3.86 Å, all of the Am–Cr pairs at 4.22 Å and all of the Am–Am pairs at 5.37 Å", "energy_meV_per_magnetic_atom": -47}, {"order": "spins opposed in all of the Am–Cr pairs at 3.14 Å, half at 3.17 Å, half of the Cr–Cr pairs at 3.86 Å, none of the Am–Cr pairs at 4.22 Å and all of the Am–Am pairs at 5.37 Å", "energy_meV_per_magnetic_atom": -45}, {"order": "Am opposed to Cr (spins opposed in all of the Am–Cr pairs at 3.14 Å, all at 3.17 Å, none of the Cr–Cr pairs at 3.86 Å, all of the Am–Cr pairs at 4.22 Å and none of the Am–Am pairs at 5.37 Å)", "energy_meV_per_magnetic_atom": -31}, {"order": "parallel spins", "energy_meV_per_magnetic_atom": 0}]}, "structure": {"cell": {"a": 5.381, "b": 5.433, "c": 6.534, "alpha": 90, "beta": 66.49, "gamma": 89.85}, "sites": [["Ca", "2i", 0.1633, 0.4896, 0.7159], ["Cr", "1a", 0, 0, 0], ["Cr", "1e", 0.5, 0.5, 0], ["Am", "2i", 0.3453, 0.9854, 0.2889], ["O", "2i", 0.1618, 0.0484, 0.6631], ["O", "2i", 0.2052, 0.2744, 0.0394], ["O", "2i", 0.294, 0.7805, 0.971], ["O", "2i", 0.3524, 0.5585, 0.3351]], "relaxed_in": "r²SCAN+U (U = 1 eV on Cr)", "starting_structure": "a guess, made by putting other elements into another crystal's structure, with its cell estimated from like compounds, by learned potentials and a fit to DFT's volumes"}, "ground_state": {"method": "r²SCAN+U", "program": "dft", "energy_above_hull_meV_per_atom": 46}, "notes_on_the_results": {"notes": ["By their coarse meshes of k-points, the list's energies can be several meV off.", "The runs in the list of orders had another structure, spin state or filling of the orbitals than the ground state, so their energies don't measure the coupling of its spins.", "The crystal's relaxation began in space group C2/m with 14 atoms in the primitive cell, and didn't keep that symmetry.", "Its opposed Cr and Am moments are equal, as in an antiferromagnet, and it counts as ferrimagnetic only because no symmetry relates their sites. Spins are opposed in half of the Am–Cr1 pairs at 3.13 Å and in all of the Am–Cr2 pairs at 3.14 Å. The pairs that O bridges at over 140° are Cr–O–Cr at 3.82 Å (162 to 163°), all opposed; Am–O–Cr at 4.26 Å (164°), half opposed; and Am–O–Am at 5.38 Å (166°), all parallel.", "This is the lowest state found from 14 collinear starts. The list's distances and energies, per Cr or Am atom, are from rougher runs with fewer k-points, on the structure to which parallel spins first relaxed. With the two compared states relaxed and with the full k-points, this state lies 38 meV per Cr or Am atom below parallel spins. The list leaves out further states, from −37 up.", "Parallel spins gain 35 meV per Cr or Am atom by a distortion that changes the crystal's symmetry, to which an opposed order led, and the comparison allows for that. Much of that gain may come from another filling of the f orbitals, and not from the atoms' moves.", "A run that starts from free atoms' orbitals, with high parallel spins, ends instead in a metal. Before DFT's relaxation, which may have begun from a structure that a learned potential had relaxed, that lies 9 meV per atom above the lowest state that a search of the orbitals finds."]}}